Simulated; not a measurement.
{"material": "amorphous In₆₈Mg₁₈Al₁₄ oxide", "nominal_atomic_percent": {"Al": 5.81, "In": 28.22, "Mg": 7.47, "O": 58.51}, "how_its_cells_were_made": "The learned potential PET-MAD-S 1.6 cooled 6 melts of about 100 atoms (starting temperature 3000 to 3500 K) at 67 to 200 K/ps, with its pressure corrected to DFT's, to 45% of their starting temperature, and then to 300 K in a few ps. VASP, in r²SCAN+rVV10 without spin, then relaxed each glass's atoms and volume at 0 K. Springs kept the hot anions from pairing. So fast a quench leaves more disorder than a real glass has, and the composition may really crystallise or unmix.", "cell": "Number 2 of 6. One cell's values scatter about the glass's.", "atoms_in_the_cell": {"Al": 6, "In": 28, "Mg": 8, "O": 59}, "structure": {"method": "A learned potential's quench, last relaxed in r²SCAN+rVV10 by our DFT code.", "cubic_cell_side_angstrom": 10.908, "positions_angstrom": {"Al": [[5.31, 2.17, 1.91], [2.92, 5.06, 10.62], [10.82, 6.65, 0.43], [3.2, 9.15, 9.26], [5.91, 2.71, 7.14], [5.52, 0.15, 8.92]], "In": [[0.26, 1.63, 5.27], [8.29, 5.98, 2.99], [0.15, 7.91, 3.58], [2.52, 10.12, 4.01], [9.85, 0.57, 2.52], [3.27, 3.06, 4.54], [8.22, 0.3, 7.24], [6.57, 4.51, 10.52], [8.1, 1.58, 10.89], [5.41, 0.37, 4.62], [1.13, 9.87, 0.85], [0.55, 1.48, 8.92], [2.03, 1.98, 1.33], [0.93, 6.98, 8.79], [0.28, 9.33, 6.85], [6.08, 8.17, 10.36], [4.67, 5.9, 8.19], [1.68, 4.13, 7.46], [8.03, 2.92, 3.54], [0.44, 4.54, 2.77], [8.44, 6.95, 8.38], [3.23, 7.52, 1.46], [3.1, 0.72, 6.93], [5.22, 5.35, 2.74], [8.64, 8.69, 1.48], [8.22, 8.68, 4.98], [2.76, 6.6, 5.32], [10.32, 5.4, 5.65]], "Mg": [[10.07, 4.21, 10.23], [3.88, 2.57, 9.76], [5.51, 8.53, 3.24], [5.49, 8.74, 6.55], [8.85, 3.46, 7.87], [6.98, 5.57, 6.08], [4.56, 10.33, 0.98], [9.47, 9.62, 9.83]], "O": [[5.99, 10.45, 10.48], [1.64, 2.97, 3.13], [9.37, 1.47, 4.37], [6.44, 1.51, 3.17], [7.63, 2.25, 6.83], [5.86, 4.43, 7.17], [2.31, 3.41, 10.79], [2.29, 1.19, 4.96], [1.14, 6.05, 4.01], [4.35, 10.32, 3.0], [6.88, 4.81, 4.19], [10.76, 3.38, 8.61], [1.35, 8.75, 5.17], [8.75, 5.22, 7.05], [3.93, 10.1, 5.77], [5.48, 1.9, 8.67], [4.43, 7.91, 9.15], [3.81, 10.68, 8.69], [4.58, 4.46, 9.84], [8.1, 8.3, 10.38], [10.1, 6.14, 9.72], [6.35, 9.49, 4.83], [9.96, 8.41, 8.24], [6.64, 6.28, 9.31], [9.09, 2.37, 1.73], [10.86, 4.87, 0.89], [3.0, 9.39, 0.1], [1.74, 8.84, 8.39], [4.51, 3.38, 2.91], [10.68, 8.54, 0.14], [0.92, 0.82, 10.79], [4.34, 7.11, 6.52], [1.82, 8.63, 2.5], [9.27, 0.61, 9.05], [4.8, 1.97, 5.89], [1.09, 0.32, 2.52], [6.91, 5.42, 1.47], [1.71, 6.64, 0.05], [6.37, 2.62, 0.62], [8.29, 3.47, 9.79], [8.91, 10.68, 0.75], [4.18, 7.0, 3.58], [3.8, 5.58, 1.18], [5.17, 8.37, 1.29], [6.42, 10.27, 7.64], [9.47, 7.05, 4.72], [0.32, 3.52, 5.95], [7.38, 7.88, 3.0], [9.53, 4.44, 3.79], [2.53, 5.49, 8.84], [3.07, 4.55, 5.87], [2.53, 2.29, 8.2], [9.38, 10.09, 6.01], [9.89, 6.96, 1.95], [7.22, 7.52, 6.61], [9.66, 9.49, 3.22], [0.96, 6.24, 6.81], [0.78, 0.47, 7.06], [4.02, 1.36, 0.98]]}}, "density": {"method": "The volume that VASP's r²SCAN+rVV10 gave after the learned potential's quench.", "known_error": "It was 4% from the measured density (root mean square) in 45 oxide glasses and dense films.", "g_per_cm3": 5.78}, "thermal_conductivity": {"method": "Calculated by the harmonic theory of Allen and Feldman, in r²SCAN+rVV10 without spin, by our plane-wave PAW DFT code. That relaxed the cell's atoms again at its volume, to 0.003 eV/Å, and found its force constants by perturbation theory, at 500 eV and Γ. They were interpolated to 4×4×4 wavevectors, with the long-ranged forces of the Born charges. A mode's diffusivity sums its couplings to the others by the heat flux, and we gave that sum's delta function a Gaussian's standard deviation of 1.1 meV, which is four spacings of the lower half of the modes. The modes have Bose–Einstein statistics, and the structure is frozen at every temperature. Anharmonicity, the long free paths of sound waves, any electrons' heat and a film's interfaces are left out.", "known_error": "It usually reads low, and it failed its check on films. For about 55 bulk oxide glasses at room temperature, it gave a median 0.8 of the measured value, and 0.65 to 1.1 for eight in ten. About a quarter of those were measured as diffusivities, which we multiplied by our own heat capacities. For 19 oxide and nitride films the median was 0.8 too, but that range was 0.5 to 1.6, and it predicted the changes between one laboratory's films no better than assuming none. In–Zn and In–Ga–Zn oxides read 0.45 to 0.75, and no oxide of Hf or Zr could be checked. Other temperatures are nearly unchecked, and the cold values can be much lower still, as Si₃N₄'s was at 100 K.", "cautions": ["Some of these results are doubtful; see the notes after them."], "at_300_k_w_per_m_k": 0.78, "along_x_y_and_z_at_300_k_w_per_m_k": [0.753, 0.821, 0.767], "by_temperature_w_per_m_k": {"100 K": 0.418, "150 K": 0.562, "200 K": 0.663, "250 K": 0.733, "300 K": 0.78, "400 K": 0.838, "500 K": 0.869, "600 K": 0.887}, "notes_on_the_results": {"cautions": ["In this cell, some interpolated modes away from Γ are imaginary, and are left out."]}}, "dielectric_response": {"method": "Perturbation theory in r²SCAN+rVV10 by our DFT code, on a shifted 2×2×2 mesh, with the ions' part from the harmonic modes at Γ. One soft mode can dominate that part in a cell.", "known_error": "These weren't themselves checked against measurements. In 356 oxide cells both constants were a median 2% above those of a method in VASP, whose static constant erred by about 25% against measured oxides. That one was 1.6 to 1.8 times too high for five of nine films with much La or Zr, and only 0.4 to 0.6 of the four highest measured constants, those of Nb₂O₅, SrTa₂O₆, LaLuO₃ and a bismuth borate.", "electronic_dielectric_constant": 3.99, "static_dielectric_constant": 13.8, "mean_born_charges_e": {"Al": 2.73, "In": 3.15, "Mg": 2.07, "O": -2.06}}, "notes_on_the_results": {"remarks": ["1 of the 6 melts showed Bragg peaks at first, and ended amorphous only when cooled again, faster."]}, "run_times": ["r²SCAN+rVV10 relaxation, perturbation theory with a field and Allen–Feldman sums in our DFT code (101 atoms): 561 s on 16 vCPUs (AMD EPYC)."]}